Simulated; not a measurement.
{"compound": "Al2(OtBu)2(Me)2Cl2", "formula": "C10H24Al2Cl2O2", "g_per_mol": 301.2, "ligands_with_charges_guessed_from_their_bond_lengths": {"OtBu": "CC(C)(C)[O-], bound by 1 O to 2 metal atoms in the start", "Me": "[CH3-], bound by 1 C in the start", "Cl": "[Cl-], bound by 1 Cl in the start"}, "crystal": "This packing is hypothetical. The start is the measured structure of Ga2(OtBu)2(Me)2Cl2 (at 150 K, Caroline E. Knapp et al., 2011, doi:10.1021/ic201167r; COD 4326361), with its Ga replaced by Al. A real crystal of the compound, if there is one, may pack or join in another way, which would probably make it less volatile. As it's used here, it's in P2_1/c and is made of molecules, with 2 C10H24Al2Cl2O2 in a primitive cell.", "method": "Plane-wave PAW DFT in VASP 6.6.1, at 520 eV, without spin–orbit coupling. rev-vdW-DF2 relaxed the crystal, with its cell and in its starting symmetry unless a mode at Γ proved clearly unstable, and the free molecule. r²SCAN-D4, r²SCAN+rVV10 and, in all but the dearest crystals, PBE0-D4 are single points on those structures. The compound is taken to stay this crystal and to evaporate whole: melting, other crystal forms, the loss of a ligand and decomposition weren't calculated, so a value doesn't show that it can be sublimed. Each molecule is in a cube that keeps it over 9 Å from its images, with a dipole correction. The crystal's k-mesh is 3×2×1 for its energies, in a primitive cell of 7.0×8.0×15.0 Å. PBE0's exact exchange is cut off at 7 Å in both phases. No other size of molecule was tried in the vapour. Its vibrations weren't calculated, so it has no vapour pressure, and the crystal's stability is untested.", "known_errors": ["In a check against measurements, rev-vdW-DF2 met our marks for enthalpies and temperatures, but missed our mark for changes between like compounds. They're mostly halides, carbonyls, cyclopentadienyls and β-diketonates, with no amide or alkoxide. Some vibrations, single points and gases' shapes were redone after its first scores.", "On 69 measured crystals the enthalpy's mean error was 13% in rev-vdW-DF2, 13% in r²SCAN-D4, 19% in r²SCAN+rVV10 and 11% in PBE0-D4, with biases of +8%, +3%, +17% and +3%. Part of that is the measurements', as two of one compound differ by 13% on average, in the 39 that have several. In rev-vdW-DF2 the change between 92 like pairs was off by 14 kJ/mol (81% of its mean size), with the right sign in 40 of the 53 changes of 10 kJ/mol or more.", "On 29, the kelvins at which a measured pressure is reached were off by 8%, 12%, 8% and 12%, in that order of methods, and the pressures by a mean 1.0, 1.6, 1.0 and 1.7 powers of ten. For the 16 metal-organics, hypothetical packings included, log10 of the calculated pressure over the measured one averaged +1.2, +1.9, +0.1 and +2.4, and 9 M(acac)3's entropies of sublimation were 12 to 20% too high, which r²SCAN+rVV10's high enthalpies offset.", "Hypothetical packings were off by 24% in 25 enthalpies and 15% in 6 temperatures, in rev-vdW-DF2. The worst temperature, ZrBr4's, was off by -44%.", "A second DFT program, our DFT code, repeated 44 early crystals' static energies on the same structures. It differed by a mean 1.5% in r²SCAN+rVV10, but was always lower in rev-vdW-DF2: by 4 to 7% for compounds with carbon, and by up to 18% for halides.", "In small crystals, 680 eV (six tested) or finer grids (five) moved the static energies by 0.6% at most. Another 3 Å on the least vacuum and the mesh's least repeat (eleven) moved them by up to 0.3%, or 2% in SbI3. A larger cell for the vibrations moved six crystals' entropies by up to 1.6%, and their lowest optical modes by up to 7%, but in 39 whose first cell had forces of over 0.04 eV/Å it moved the entropy by up to 6%, and in 17 of those a low mode by 10 to 58%. ", "For a random 30 early molecules of over 35 atoms, a longer search of the gas's shapes, from another seed, gained at most 0.6 kJ/mol (0.3% of the static energy). "], "spin": {"net_unpaired_electrons": "0", "about": "No other spin of the crystal's own molecule was calculated. The monomer's spin was chosen separately."}, "sublimation": [{"change": "Al2(OtBu)2(Me)2Cl2, crystal → Al2(OtBu)2(Me)2Cl2, gas", "static_energy_kJ_per_mol": {"rev-vdW-DF2": 103.5, "r²SCAN-D4": 89.3, "r²SCAN+rVV10": 101.1, "PBE0-D4": 90.6, "range": "14.2 kJ/mol, 15% of their mean size"}, "enthalpy_at_298_K_kJ_per_mol_guessed_as_2RT_less": {"rev-vdW-DF2": 98.6, "r²SCAN-D4": 84.4, "r²SCAN+rVV10": 96.1, "PBE0-D4": 85.6, "range": "14.2 kJ/mol, 16% of their mean size"}}, {"change": "1/2 Al2(OtBu)2(Me)2Cl2, crystal → AlC5ClH12O (the monomer), gas", "static_energy_kJ_per_mol": {"rev-vdW-DF2": 185.7, "r²SCAN-D4": 191.7, "r²SCAN+rVV10": 199.6, "PBE0-D4": 189.3, "range": "13.9 kJ/mol, 7% of their mean size"}, "enthalpy_at_298_K_kJ_per_mol_guessed_as_2RT_less": {"rev-vdW-DF2": 180.8, "r²SCAN-D4": 186.8, "r²SCAN+rVV10": 194.7, "PBE0-D4": 184.4, "range": "13.9 kJ/mol, 7% of their mean size"}}], "parts_of_the_first_static_energy_kJ_per_mol": {"parting_the_rigid_molecules_in_rev-vdW-DF2": 106.1, "their_relaxing_in_the_gas_in_rev-vdW-DF2": -2.6, "the_D4_term_of_r²SCAN-D4": 56.0, "the_D4_term_of_PBE0-D4": 89.9}, "in_rev-vdW-DF2": {"mean_bonds_Å": {"relaxed_crystal": {"Al–Cl": 2.163, "Al–O": 1.841, "Al–C": 1.945}, "gas": {"Al–Cl": 2.145, "Al–O": 1.846, "Al–C": 1.949}}, "crystal": {"density_g_per_cm3": 1.199, "short_contacts_between_molecules_Å": {"Cl···H": 2.74, "H···H": 2.38, "C···H": 3.03}, "space_group": "P2_1/c", "hall_symbol": "-P 2ybc", "cell_Å_and_degrees": [7.033, 15.034, 9.744, 90.0, 125.969, 90.0], "fractional_sites": "Cl 0.9611 0.5948 0.7518; Al 0.6299 0.5336 0.6650; O 0.4014 0.5702 0.4465; C 0.4315 0.7296 0.4853; C 0.0720 0.6460 0.4149; C 0.1529 0.6614 0.1967; C 0.2617 0.6533 0.3851; C 0.5519 0.5344 0.8263; H 0.5134 0.7228 0.6223; H 0.3366 0.7934 0.4427; H 0.5723 0.7310 0.4675; H 0.9563 0.5889 0.3449; H 0.9652 0.7072 0.3701; H 0.1494 0.6373 0.5503; H 0.0496 0.7232 0.1468; H 0.0331 0.6054 0.1245; H 0.2894 0.6633 0.1745; H 0.3788 0.5041 0.7730; H 0.5456 0.6027 0.8652; H 0.6827 0.4977 0.9431"}, "gas": {"Al2(OtBu)2(Me)2Cl2": {"search": "The learned potential OrbMol-v2 relaxed 24 shaken starts, with any groups turned, and no other isomer tried. DFT relaxed the shape that it has in the crystal's start, and the potential's lowest. The second ended lower, by 0.5 kJ/mol.", "ligand_atoms_at_bonding_distance": "Al has 1 C and 1 Cl and 2 O (×2)", "dipole_D": 0.0, "structure_Å": "Cl 2.343 -1.174 1.562; Cl -2.343 1.174 -1.562; Al 0.801 0.250 1.121; Al -0.801 -0.250 -1.121; O 0.753 0.644 -0.683; O -0.753 -0.644 0.683; C 1.412 1.216 -2.938; C 3.002 1.478 -1.007; C 1.002 3.006 -1.211; C -3.002 -1.478 1.007; C -1.002 -3.006 1.211; C -1.412 -1.216 2.938; C 1.554 1.605 -1.469; C -1.554 -1.605 1.469; C 0.650 1.772 2.329; C -0.650 -1.772 -2.329; H 2.010 1.895 -3.564; H 0.364 1.295 -3.269; H 1.767 0.188 -3.106; H 3.106 1.743 0.057; H 3.640 2.163 -1.585; H 3.369 0.450 -1.145; H 1.091 3.271 -0.148; H -0.057 3.064 -1.500; H 1.569 3.745 -1.798; H -3.106 -1.743 -0.057; H -3.640 -2.163 1.585; H -3.369 -0.450 1.145; H 0.057 -3.064 1.500; H -1.569 -3.745 1.798; H -1.091 -3.271 0.148; H -1.767 -0.188 3.106; H -2.010 -1.895 3.564; H -0.364 -1.295 3.269; H -0.220 2.403 2.085; H 1.546 2.415 2.293; H 0.542 1.445 3.376; H 0.220 -2.403 -2.085; H -1.546 -2.415 -2.293; H -0.542 -1.445 -3.376"}, "AlC5ClH12O (the monomer)": {"search": "The learned potential OrbMol-v2 relaxed 32 shaken starts, with its groups turned and its ligands swung about the metal. DFT relaxed the shape that it has in the crystal's start, and the potential's lowest. They ended within 0.3 kJ/mol.", "net_unpaired_electrons": 0, "ligand_atoms_at_bonding_distance": "Al has 1 C and 1 Cl and 1 O", "dipole_D": 1.27, "structure_Å": "Cl -0.816 -2.033 0.865; Al 0.825 -0.728 0.547; O 0.586 0.741 -0.254; C 2.593 -1.221 1.175; C 0.176 2.793 -1.390; C -1.065 0.696 -2.022; C -1.534 1.822 0.183; C -0.466 1.506 -0.869; H 3.334 -0.445 0.937; H 2.921 -2.168 0.719; H 2.592 -1.377 2.265; H 0.631 3.352 -0.559; H 0.963 2.555 -2.120; H -0.573 3.436 -1.877; H -1.518 -0.235 -1.648; H -1.844 1.273 -2.543; H -0.280 0.439 -2.751; H -2.333 2.447 -0.246; H -1.989 0.895 0.564; H -1.084 2.369 1.026"}}}, "run_times": ["r²SCAN single point on a molecule, to choose its spin, in VASP, 2 runs (20 to 40 atoms): 46 to 52 s each on 16 vCPUs (AMD EPYC).", "rev-vdW-DF2 relaxation of a crystal and its cell in VASP (80 atoms): 468 s on 16 vCPUs (AMD EPYC).", "single points on a crystal, up to r²SCAN+rVV10, in VASP (80 atoms): 161 s on 16 vCPUs (AMD EPYC).", "single points on a crystal, up to PBE0, in VASP (80 atoms): 1,100 s on 16 vCPUs (AMD EPYC).", "rev-vdW-DF2 single point on a molecule in its crystal's shape, in VASP (40 atoms): 140 s on 16 vCPUs (AMD EPYC).", "a search of a molecule's shapes, with the learned potential OrbMol-v2, 2 runs (20 to 40 atoms): 48 to 67 s each on 8 vCPUs (AMD EPYC).", "rev-vdW-DF2 relaxation of a molecule in VASP, 4 runs (20 to 40 atoms): 204 to 501 s each on 16 vCPUs (AMD EPYC, Intel Xeon).", "single points on a molecule, up to r²SCAN+rVV10, in VASP, 2 runs (20 to 40 atoms): 166 to 310 s each on 16 vCPUs (AMD EPYC, Intel Xeon).", "single points on a molecule, up to PBE0, in VASP, 2 runs (20 to 40 atoms): 83 to 381 s each on 16 vCPUs (AMD EPYC)."]}